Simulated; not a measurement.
{"formula": "KCaF3", "space_group": "Pnma", "property": "Seebeck coefficient against doping and temperature", "of": {"carriers": "holes"}, "method": {"name": "Boltzmann equation at a constant relaxation time, on HSE06's bands with spin–orbit coupling, as our own script fitted them to its levels and r²SCAN's", "program": "The DFT code and BoltzTraP2 26.3.1", "known_error": "In our only tests with gaps over 1 eV in r²SCAN, on three oxides and TiCoSb, whose gaps reach 2.2 eV, it fell short of all 14 measured coefficients, typically by a third. Our checks add no k-points between the lines that a note describes, so a value can occasionally be off by several times what they show, above all where many bands cross near an edge, as in a supercell."}, "notes": ["Each mass is that of one parabolic band with as many holes and the same conductivity or Seebeck coefficient.", "The values without an axis are for grains of all orientations side by side.", "While one sign of carrier conducts, the coefficient depends on how the relaxation time changes with energy, and not on its length. The second set of values has scattering in proportion to the density of states, which in doped crystals missed measurements by more, nearly always falling short, and sometimes had the wrong sign.", "Doping only moves the Fermi level in the static crystal's bands, which is crude at 10²¹ per cm³. Phonon drag and polarons are left out, and whether the crystal can be so doped or so heated isn't calculated.", "The remaining notes are on the crystal's structure and ground state.", "The gap of a halide in r²SCAN is typically 25 to 35% too narrow, by our tests."], "caution": "Some of these results are doubtful; see the notes after them.", "structure": {"cell": {"a": 6.227, "b": 8.693, "c": 6.114}, "sites": [["K", "4c", 0.0423, 0.25, 0.489], ["Ca", "4a", 0, 0, 0], ["F", "4c", 0.4718, 0.25, 0.5835], ["F", "8d", 0.2098, 0.5445, 0.7083]], "relaxed_in": "r²SCAN", "starting_structure": "a calculated one from the Materials Project"}, "values": {"net_doping_per_cm3": [1e+18, 1e+19, 1e+20, 1e+21], "seebeck_coefficient_microvolt_per_K": {"300 K": [886, 688, 490, 292], "600 K": [947, 749, 550, 352], "900 K": [981, 783, 584, 386]}, "seebeck_coefficient_with_scattering_by_density_of_states_microvolt_per_K": {"300 K": [870, 672, 474, 278], "600 K": [946, 748, 549, 352], "900 K": [994, 795, 597, 399]}, "seebeck_coefficient_by_axis_microvolt_per_K": {"a": {"300 K": [898, 699, 501, 302], "600 K": [954, 755, 557, 358], "900 K": [983, 785, 586, 388]}, "b": {"300 K": [null, null, null, null], "600 K": [null, null, null, null], "900 K": [null, null, null, null]}, "c": {"300 K": [869, 670, 472, 273], "600 K": [940, 742, 543, 346], "900 K": [980, 782, 584, 386]}}, "conductivity_over_relaxation_time_1e18_per_ohm_m_s": {"300 K": [0.0015, 0.015, 0.15, 1.5], "600 K": [0.0011, 0.011, 0.11, 1.1], "900 K": [0.00093, 0.0093, 0.093, 0.93]}, "conductivity_over_relaxation_time_by_axis_1e18_per_ohm_m_s": {"a": {"300 K": [0.0015, 0.015, 0.15, 1.5], "600 K": [0.0012, 0.012, 0.12, 1.2], "900 K": [0.001, 0.01, 0.1, 1.0]}, "b": {"300 K": [null, null, null, null], "600 K": [null, null, null, null], "900 K": [null, null, null, null]}, "c": {"300 K": [0.0015, 0.015, 0.15, 1.4], "600 K": [0.00098, 0.0098, 0.098, 0.97], "900 K": [0.00082, 0.0082, 0.081, 0.81]}}, "fermi_level_below_the_valence_band_top_eV": {"300 K": [-0.22, -0.16, -0.1, -0.04], "600 K": [-0.48, -0.36, -0.24, -0.12], "900 K": [-0.75, -0.57, -0.4, -0.21]}, "conductivity_mass_in_electron_masses": {"300 K": [19, 19, 19, 19], "600 K": [25, 25, 25, 26], "900 K": [30, 30, 30, 30]}, "seebeck_mass_in_electron_masses": {"300 K": [21, 21, 21, 21], "600 K": [17, 17, 17, 17], "900 K": [15, 15, 15, 14]}, "highest_power_factor_over_relaxation_time_1e10_W_per_m_K2_s": {"300 K": 13, "600 K": 14, "900 K": 14}, "doping_at_that_power_factor_per_cm3": {"300 K": 1e+21, "600 K": 1e+21, "900 K": 1e+21}, "seebeck_coefficient_at_that_power_factor_microvolt_per_K": {"300 K": 292, "600 K": 352, "900 K": 386}, "gap_of_these_bands_eV": 8.97}, "ground_state": {"method": "r²SCAN", "program": "dft", "energy_above_hull_meV_per_atom": 1, "magnetic_order": "none"}, "notes_on_the_results": {"notes": ["The holes are so heavy that they may hop rather than move in bands, which the calculation assumes.", "The bands are r²SCAN's, corrected by a fit to HSE06's own levels at 37 k-points. Near the edges the fit misses a point that is left out of it by about 1 meV, on average.", "The bands have a gap of 8.97 eV, against a gap of 7.66 eV in r²SCAN with spin–orbit coupling.", "Within 0.3 eV of their top, the valence bands have maxima at the zone-boundary point k = (0.5, 0, 0.5) (one valley, shared by 2 bands), at Γ (one valley, shared by 3 bands, 0.02 eV lower), at Γ (one valley, 0.05 eV lower), at Γ (one valley, 0.07 eV lower) and further off at other points. Here k is in the reciprocal axes of the conventional cell. Valleys with a barrier of under 15 meV between them count as one. Where two bands cross, the interpolation can make the crossing look like a valley.", "The sums count the calculated bands' states within 1.2 eV of the band edges, with BoltzTraP2's limit on the Fermi function's argument (fd._FD_XMAX) set to 60. For the second set, our script finds the mean squared velocity at each energy in bins of 0.005 meV, on up to eight randomly shifted k-meshes.", "BoltzTraP2 interpolated the bands from 464 k-points that symmetry leaves distinct, and misses further points near the edges by about 2 meV. The crystal's lattice planes lie up to 8.7 Å apart, so each k-point near a band edge was put on a line of 12 across the zone, at right angles to those planes. As a check, the sums were repeated with lines of half as many, and with a Fourier series that is smoother from one line to the next, each time with other random shifts. That changes the given tables of Seebeck coefficients and conductivities by 4% or less, with a coefficient's size taken as at least 86 μV/K and at most 500. Any that it changes by over 5%, or doesn't give, is null, as is an axis's coefficient wherever its conductivity is. So is any mass or power factor that rests on one, or itself changes by over 10%, or whose best doping isn't settled.", "The highest power factor is sought among the dopings of 10¹⁷ to 10²¹ per cm³ that give the coefficient the carriers' own sign, and leave the Fermi level within 0.5 eV of the gap. At 300, 600 and 900 K it is still rising at one of those limits.", "The remaining notes are on the crystal's structure and ground state.", "The crystal's relaxation began in space group P2_1/m with 20 atoms in the primitive cell, and ended within 0.03 Å of the higher symmetry of space group Pnma.", "Learned potentials relaxed some other structures of this formula and put them higher, and DFT didn't calculate them, so one may still be lower."]}, "run_times": {"this_property": ["r²SCAN+SOC single point with band energies, 4 runs (20 atoms, 36 k-points): from 12 s (bands at 7 k-points) to 54 s (bands at 91 k-points) on 16 vCPUs (AMD EPYC), summing to 2.1 min.", "Gaussian-process model of a hybrid's correction to the bands, 3 runs: 1 to 2 s each on 4 vCPUs (AMD EPYC), summing to 4 s.", "HSE06+SOC single point with band energies, 2 runs (20 atoms, 12 k-points, light settings): 79 s (bands at 12 k-points) and 82 s (bands at 18 k-points) on 32 vCPUs (AMD EPYC).", "r²SCAN+SOC single point with band energies, 4 runs (20 atoms, 36 k-points): from 35 s to 1.9 min (both of those: bands at 82 k-points) on 16 vCPUs (Intel Xeon), summing to 5.7 min.", "BoltzTraP2, band interpolation and Boltzmann transport, 3 runs (20 atoms, 38 bands): from 46 s (315 irreducible k-points) to 55 s (464 irreducible k-points) on 4 vCPUs (AMD EPYC), summing to 2.5 min.", "BoltzTraP2, band interpolation and search for valleys (20 atoms, 38 bands, 141 irreducible k-points): 5 s on 4 vCPUs (AMD EPYC).", "Together these used 3.7 vCPU-hours."]}}